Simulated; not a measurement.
{"molecule": "SiMe3(NH2)", "what": "How aminotrimethylsilane ionises, takes up an electron and breaks into ions, in the gas", "formula": "C3H11NSi", "ligands": {"Me": "methyl", "NH2": "amido"}, "about": "Each species is calculated as one molecule in vacuum, in its lowest form found. Molecules are chosen to fill series, and some have never been made.", "series": ["The ions of MMe3(NH2), in the gas", "The ions of Si(NH2)X3, in the gas", "The ions of SiMe3X, in the gas", "The ions of SiMeₙ(NH2), in the gas", "The ions of SiMe₄₋ₙ(NH2)ₙ, in the gas", "Ions by the loss of Me from MMe3(NH2), in the gas", "Ions by the loss of X from Si(NH2)X3, in the gas", "Ions by the loss of Me from SiMe3X, in the gas", "Ions by the loss of Me from SiMeₙ(NH2), in the gas", "Ions by the loss of Me from SiMe₄₋ₙ(NH2)ₙ, in the gas", "Ions by the loss of NH2 from MMe3(NH2), in the gas", "Ions by the loss of NH2 from Si(NH2)X3, in the gas", "Ions by the loss of X from SiMe3X, in the gas", "Ions by the loss of NH2 from SiMeₙ(NH2), in the gas", "Ions by the loss of NH2 from SiMe₄₋ₙ(NH2)ₙ, in the gas"], "method": {"program": "PySCF 2.15.1, with density fitting. Our own code converges most of its orbitals, by direct minimisation, moves the atoms, and does some of its sums in a faster order.", "structures": "Relaxed in ωB97X-D3(BJ) and def2-TZVP (def2-SVP on C and H past 12 atoms), with core potentials beyond Kr, and with diffuse s and p functions for an anion. Differences of its forces gave the harmonic vibrations. Hirshfeld's charges and spins rest on spherical, spin-restricted Hartree–Fock atoms in their ground configurations, with fractional fillings.", "search": "A neutral's shapes, conformers and spins were searched with the learned potential OrbMol-v2, and then with DFT. Each ion was relaxed in its likely spins, first in def2-SVP, from the neutral's structure, from forms that the potential proposed and, with up to 8 atoms, from stretched and bent ones. It's the lowest form that any start reached, even if its bonds changed. Other isomers weren't searched for, and may lie lower.", "energies": "Differences of single points on those structures, with all electrons and scalar relativity (X2C), in x2c-TZVPPall with diffuse s, p and d functions (on H, x2c-TZVPall with a diffuse s). Each electronic state is the lowest found in ωB97X-D3(BJ), and the other methods start from it. Open shells are unrestricted, and so is a singlet where that was found to lower it. The main method is ωB97M-V, whose VV10 term is added after convergence, and B2GP-PLYP is a double hybrid. Each species has the spin that is lowest in ωB97M-V, unless all three other functionals put another lower. PBE0, and r²SCAN more so, tend to spread a hole or an extra electron too widely, which makes such ions too stable. An anion counts only if it holds its electron, in ωB97M-V and at its own structure, since the energy of one that doesn't depends on the basis.", "CCSD(T)": "On BHandHLYP's determinant of the same state, in x2c-QZVPPall with diffuse s to f functions (on H, x2c-TZVPPall with diffuse s and p). The empty orbitals are cut to the natural ones with fillings over about 10⁻⁴, and MP2 adds the rest. The valence is correlated, with the outer core of groups 1 to 12 and the filled d shell of groups 13 and 14. It isn't extrapolated to a complete basis.", "shared_terms": "Every method's value includes the same spin–orbit shift, from two-component X2C with Boettger's screening, in a split-valence basis, with 30% exact and 70% non-collinear Slater exchange, whose spin part is scaled where a transition metal's spin would otherwise change. In tests that scaling itself lowered a state by up to 0.14 eV (2% of an ionisation energy), and which states had it isn't recorded. The shift can also miss much of a degenerate level's lowering, which matters most in small radicals of heavy metals. Adiabatic values and thresholds are for 0 K, with the same unscaled zero-point energies. Vertical ones have none. An affinity is positive where the anion lies below the neutral.", "neutrals_whose_search_was_refined_in_PBE0-D3(BJ)_in_dft": ["SiMe3(NH2)", "SiMe2(NH2)", "CH3", "SiMe3", "NH2"]}, "checks_against_measurements": ["On 58 measured vertical ionisation energies of main-group molecules (all closed-shell, and mostly halides, hydrides and organics), ωB97M-V is off by a mean of 0.14 eV (1.3%), which passes the limit of 3% that was set beforehand, as do its trends. It had no case like this one, so this counts as unchecked.", "On 34 measured adiabatic ionisation energies of main-group molecules (mostly small hydrides, halides and alkyls, and none of Ga, In, Sn or Zn), ωB97M-V is off by a mean of 0.16 eV (1.6%), which passes the limit of 3% that was set beforehand, as do its trends. It had no case like this one, so this counts as unchecked.", "On 16 measured thresholds of dissociative ionisation (of halomethanes, three hydrides and three carbonyls), ωB97M-V is off by a mean of 0.25 eV (2.1%), which passes the limit of 3% that was set beforehand, as do its trends. It had no case like this one, so this counts as unchecked.", "Vertical affinities and the other thresholds have no check of their own."], "check_of_the_search": "120 of these molecules, of up to 25 atoms, were drawn at random and calculated again from other starts, with twice the search. Of 63 main-group ones, 59 kept their ionisation energies and adiabatic affinity within 0.05 eV (about 0.5% of an ionisation energy), and in 1 a value changed by over 0.2 eV or only one search found the ion. Of 57 with a transition metal, 54 kept their ionisation energies and adiabatic affinity within 0.05 eV (about 0.5% of an ionisation energy), and in none a value changed by over 0.2 eV or only one search found the ion.", "check_in_a_second_code": "Psi4 1.11 repeated ωB97M-V's single points for 56 small molecules drawn at random, from its own first guess and with no search for the electronic state. Of 99 adiabatic ionisation energies and affinities, 88 agree within 0.02 eV (about 0.2% of an ionisation energy, or 1% of an affinity), and 9 differ by over 0.1 eV. In 8 of those Psi4's total energies are the higher, as they would be if it stopped in a higher state. The median difference is 0.3 meV. ", "ionisation": {"vertical_ionisation_energy": {"eV": {"ωB97M-V": 9.27, "PBE0-D3(BJ)": 8.98, "r²SCAN-D4": 8.82, "B2GP-PLYP-D3(BJ)": 9.3, "CCSD(T)": 9.38}, "agreement": "They agree on its sign, and span 0.56 eV (6% of ωB97M-V's).", "of_which_eV": {"spin–orbit": 0.0}}, "adiabatic_ionisation_energy": {"eV": {"ωB97M-V": 8.77, "PBE0-D3(BJ)": 8.55, "r²SCAN-D4": 8.44, "B2GP-PLYP-D3(BJ)": 8.77, "CCSD(T)": 8.87}, "agreement": "They agree on its sign, and span 0.43 eV (5% of ωB97M-V's).", "of_which_eV": {"zero-point": -0.03, "spin–orbit": 0.0}}, "the_ion's_relaxation_from_the_neutral's_structure_in_ωB97M-V_eV": -0.46, "the_orbital_that_is_emptied_in_ωB97M-V": {"percent_on": {"N 2p": 65, "C 2p": 26}, "rms_radius_Å": 1.8, "without_that_electron_it_is_a": "doublet"}}, "attachment": {"notes": ["At the neutral's structure, SiMe3(NH2)⁻ isn't bound in these calculations, so no vertical affinity is given.", "No form of SiMe3(NH2)⁻ was found that holds its electron and lies less than 1 eV above SiMe3(NH2), in ωB97X-D3(BJ) and without zero-point energy."]}, "breaking": {"a_threshold_is": "The least energy that an electron has to bring, for two parts at rest in their lowest forms. An ion can appear later than that, since no barrier or rate of breaking is calculated, and attachment happens only at the molecule's resonances, which aren't calculated either. A negative threshold means that the step gives out energy. To break a bond into neutrals or an ion pair, an electron usually has to excite the molecule first, which can take several eV more than the energy given. Only the breaks that are listed were calculated, and another, such as one within a ligand or the loss of H2 or HX, may need less.", "breaks": [{"parts": [{"species": "SiMe2(NH2)", "name": "amidodimethylsilicon", "spins": {"SiMe2(NH2)": "doublet", "SiMe2(NH2)⁺": "singlet", "SiMe2(NH2)⁻": "singlet"}, "in_ωB97M-V_eV": {"adiabatic ionisation energy": 5.54, "adiabatic electron affinity": 0.83}}, {"species": "CH3", "name": "methyl radical", "spins": {"CH3": "doublet", "CH3⁺": "singlet", "CH3⁻": "singlet"}, "in_ωB97M-V_eV": {"adiabatic ionisation energy": 9.74, "adiabatic electron affinity": 0.05}}], "thresholds": [{"bond dissociation energy at 0 K": "SiMe3(NH2) → SiMe2(NH2) + CH3", "eV": {"ωB97M-V": 3.97, "PBE0-D3(BJ)": 3.73, "r²SCAN-D4": 3.56, "B2GP-PLYP-D3(BJ)": 3.8, "CCSD(T)": 3.9}, "agreement": "They agree on its sign, and span 0.41 eV (10% of ωB97M-V's).", "of_which_eV": {"zero-point": -0.2, "spin–orbit": 0.0}}, {"dissociative ionisation": "e⁻ + SiMe3(NH2) → SiMe2(NH2)⁺ + CH3 + 2 e⁻", "eV": {"ωB97M-V": 9.51, "PBE0-D3(BJ)": 9.47, "r²SCAN-D4": 9.34, "B2GP-PLYP-D3(BJ)": 9.43, "CCSD(T)": 9.6}, "agreement": "They agree on its sign, and span 0.26 eV (3% of ωB97M-V's).", "of_which_eV": {"zero-point": -0.16, "spin–orbit": 0.0}, "dissociation_energy_of_SiMe3(NH2)⁺_into_these_in_ωB97M-V_eV": 0.74}, {"dissociative ionisation": "e⁻ + SiMe3(NH2) → SiMe2(NH2) + CH3⁺ + 2 e⁻", "eV": {"ωB97M-V": 13.7, "PBE0-D3(BJ)": 13.72, "r²SCAN-D4": 13.71, "B2GP-PLYP-D3(BJ)": 13.57, "CCSD(T)": 13.7}, "agreement": "They agree on its sign, and span 0.15 eV (1% of ωB97M-V's).", "of_which_eV": {"zero-point": -0.16, "spin–orbit": 0.0}, "dissociation_energy_of_SiMe3(NH2)⁺_into_these_in_ωB97M-V_eV": 4.93}, {"dissociative attachment": "e⁻ + SiMe3(NH2) → SiMe2(NH2)⁻ + CH3", "eV": {"ωB97M-V": 3.14, "PBE0-D3(BJ)": 3.11, "r²SCAN-D4": 2.99, "B2GP-PLYP-D3(BJ)": 3.12, "CCSD(T)": 3.07}, "agreement": "They agree on its sign, and span 0.15 eV (5% of ωB97M-V's).", "of_which_eV": {"zero-point": -0.26, "spin–orbit": 0.0}}, {"dissociative attachment": "e⁻ + SiMe3(NH2) → SiMe2(NH2) + CH3⁻", "eV": {"ωB97M-V": 3.92, "PBE0-D3(BJ)": 3.81, "r²SCAN-D4": 3.69, "B2GP-PLYP-D3(BJ)": 3.84, "CCSD(T)": 3.84}, "agreement": "They agree on its sign, and span 0.23 eV (6% of ωB97M-V's).", "of_which_eV": {"zero-point": -0.23, "spin–orbit": 0.0}}, {"ion pair": "e⁻ + SiMe3(NH2) → SiMe2(NH2)⁺ + CH3⁻ + e⁻", "eV": {"ωB97M-V": 9.46, "PBE0-D3(BJ)": 9.54, "r²SCAN-D4": 9.47, "B2GP-PLYP-D3(BJ)": 9.48, "CCSD(T)": 9.55}, "agreement": "They agree on its sign, and span 0.09 eV (1% of ωB97M-V's).", "of_which_eV": {"zero-point": -0.19, "spin–orbit": 0.0}}]}, {"parts": [{"species": "SiMe3", "name": "trimethylsilyl radical", "spins": {"SiMe3": "doublet", "SiMe3⁺": "singlet", "SiMe3⁻": "singlet"}, "in_ωB97M-V_eV": {"adiabatic ionisation energy": 6.05, "adiabatic electron affinity": 0.92}}, {"species": "NH2", "name": "amino radical", "spins": {"NH2": "doublet", "NH2⁺": "triplet", "NH2⁻": "singlet"}, "in_ωB97M-V_eV": {"adiabatic ionisation energy": 11.11, "adiabatic electron affinity": 0.67}}], "thresholds": [{"bond dissociation energy at 0 K": "SiMe3(NH2) → SiMe3 + NH2", "eV": {"ωB97M-V": 4.72, "PBE0-D3(BJ)": 4.44, "r²SCAN-D4": 4.34, "B2GP-PLYP-D3(BJ)": 4.58, "CCSD(T)": 4.64}, "agreement": "They agree on its sign, and span 0.38 eV (8% of ωB97M-V's).", "of_which_eV": {"zero-point": -0.21, "spin–orbit": 0.0}}, {"dissociative ionisation": "e⁻ + SiMe3(NH2) → SiMe3⁺ + NH2 + 2 e⁻", "eV": {"ωB97M-V": 10.77, "PBE0-D3(BJ)": 10.67, "r²SCAN-D4": 10.63, "B2GP-PLYP-D3(BJ)": 10.74, "CCSD(T)": 10.9}, "agreement": "They agree on its sign, and span 0.27 eV (3% of ωB97M-V's).", "of_which_eV": {"zero-point": -0.23, "spin–orbit": 0.0}, "dissociation_energy_of_SiMe3(NH2)⁺_into_these_in_ωB97M-V_eV": 2.0}, {"dissociative ionisation": "e⁻ + SiMe3(NH2) → SiMe3 + NH2⁺ + 2 e⁻", "eV": {"ωB97M-V": 15.83, "PBE0-D3(BJ)": 15.53, "r²SCAN-D4": 15.42, "B2GP-PLYP-D3(BJ)": 15.66, "CCSD(T)": 15.77}, "agreement": "They agree on its sign, and span 0.41 eV (3% of ωB97M-V's).", "of_which_eV": {"zero-point": -0.27, "spin–orbit": 0.0}, "dissociation_energy_of_SiMe3(NH2)⁺_into_these_in_ωB97M-V_eV": 7.06}, {"dissociative attachment": "e⁻ + SiMe3(NH2) → SiMe3⁻ + NH2", "eV": {"ωB97M-V": 3.8, "PBE0-D3(BJ)": 3.72, "r²SCAN-D4": 3.66, "B2GP-PLYP-D3(BJ)": 3.81, "CCSD(T)": 3.73}, "agreement": "They agree on its sign, and span 0.15 eV (4% of ωB97M-V's).", "of_which_eV": {"zero-point": -0.27, "spin–orbit": 0.0}}, {"dissociative attachment": "e⁻ + SiMe3(NH2) → SiMe3 + NH2⁻", "eV": {"ωB97M-V": 4.05, "PBE0-D3(BJ)": 3.9, "r²SCAN-D4": 3.81, "B2GP-PLYP-D3(BJ)": 3.94, "CCSD(T)": 3.92}, "agreement": "They agree on its sign, and span 0.24 eV (6% of ωB97M-V's).", "of_which_eV": {"zero-point": -0.22, "spin–orbit": 0.0}}, {"ion pair": "e⁻ + SiMe3(NH2) → SiMe3⁺ + NH2⁻ + e⁻", "eV": {"ωB97M-V": 10.1, "PBE0-D3(BJ)": 10.13, "r²SCAN-D4": 10.1, "B2GP-PLYP-D3(BJ)": 10.1, "CCSD(T)": 10.18}, "agreement": "They agree on its sign, and span 0.08 eV (1% of ωB97M-V's).", "of_which_eV": {"zero-point": -0.24, "spin–orbit": 0.0}}]}], "notes": ["In ωB97M-V the lowest dissociative ionisation here is e⁻ + SiMe3(NH2) → SiMe2(NH2)⁺ + CH3 + 2 e⁻, at 9.51 eV. It's the lowest in the other methods too.", "In ωB97M-V the lowest dissociative attachment here is e⁻ + SiMe3(NH2) → SiMe2(NH2)⁻ + CH3, at 3.14 eV. It's the lowest in the other methods too."]}, "structures": [{"species": "SiMe3(NH2)", "spin": "singlet", "in_ωB97X-D3(BJ)": {"parts": [{"part": "Si", "count": 1, "Hirshfeld_charge_e": 0.41}, {"part": "Me", "count": 3, "distances_Å": {"Si–C": 1.869}, "Hirshfeld_charge_e": -0.09}, {"part": "NH2", "count": 1, "distances_Å": {"Si–N": 1.734}, "Hirshfeld_charge_e": -0.12}], "angles_degrees": {"C–Si–C": [109, 112], "C–Si–N": [107, 114]}, "zero_point_energy_eV": 3.731, "atoms_Å": "Si 0.000 0.000 0.000; C 1.825 -0.174 -0.368; H 2.368 -0.569 0.504; H 2.266 0.798 -0.638; H 1.995 -0.861 -1.214; C -0.299 1.083 1.494; H 0.232 0.695 2.377; H -1.373 1.133 1.739; H 0.046 2.113 1.309; C -0.839 0.782 -1.486; H -1.924 0.891 -1.318; H -0.700 0.167 -2.390; H -0.429 1.784 -1.694; N -0.598 -1.581 0.386; H -1.525 -1.683 0.773; H -0.388 -2.357 -0.225"}}, {"species": "SiMe3(NH2)⁺", "spin": "doublet", "⟨S²⟩_in_ωB97M-V": 0.76, "starts_relaxed": {"by the learned potential": 24, "by DFT": 2}, "in_ωB97X-D3(BJ)": {"parts": [{"part": "Si", "count": 1, "Hirshfeld_charge_e": 0.49, "Hirshfeld_spin": 0.05}, {"part": "Me", "count": 2, "distances_Å": {"Si–C": 1.844}, "Hirshfeld_charge_e": 0.02, "Hirshfeld_spin": 0.01}, {"part": "Me", "count": 1, "distances_Å": {"Si–C": 1.876}, "Hirshfeld_charge_e": 0.06, "Hirshfeld_spin": 0.13}, {"part": "NH2", "count": 1, "distances_Å": {"Si–N": 1.836}, "Hirshfeld_charge_e": 0.4, "Hirshfeld_spin": 0.8}], "angles_degrees": {"C–Si–C": [114, 117], "C–Si–N": [97, 106]}, "zero_point_energy_eV": 3.699, "atoms_Å": "Si 0.000 0.000 0.000; C 1.777 -0.341 -0.358; H 2.292 -0.776 0.511; H 2.275 0.614 -0.595; H 1.908 -1.005 -1.226; C -0.389 0.951 1.532; H 0.111 0.525 2.415; H -1.471 1.011 1.723; H -0.019 1.982 1.406; C -0.990 0.537 -1.500; H -2.065 0.627 -1.292; H -0.826 -0.110 -2.373; H -0.595 1.543 -1.734; N -0.788 -1.644 0.221; H -1.659 -1.790 0.736; H -0.493 -2.487 -0.277"}}], "run_times": ["ωB97X-D3(BJ) relaxations of a neutral species, with its vibrations, and its single points in four functionals and with spin–orbit coupling, and its ions at that structure, its Hartree–Fock orbitals and its dipole in small fields, in PySCF, 5 runs (3 to 16 atoms): 35 to 596 s each on 4 vCPUs (AMD EPYC, Intel Xeon).", "CCSD(T) in a quadruple-zeta basis, in PySCF, 9 runs (12 to 16 atoms): 36 to 1,148 s each on 8 vCPUs (AMD EPYC, Intel Xeon).", "search over the ions' shapes, conformers and spins, with the learned potential OrbMol-v2, 5 runs (3 to 16 atoms): 16 to 52 s each on 4 vCPUs (AMD EPYC, Intel Xeon).", "ωB97X-D3(BJ) relaxations of a cation, with its vibrations, and its single points in four functionals and with spin–orbit coupling, in PySCF, 5 runs (3 to 16 atoms): 17 to 731 s each on 4 vCPUs (AMD EPYC, Intel Xeon).", "ωB97X-D3(BJ) relaxations of an anion, in PySCF (16 atoms): 107 s on 4 vCPUs (AMD EPYC).", "ωB97X-D3(BJ) relaxations of an anion, with its vibrations, and its single points in four functionals and with spin–orbit coupling, in PySCF, 4 runs (3 to 13 atoms): 26 to 499 s each on 4 vCPUs (AMD EPYC, Intel Xeon).", "CCSD(T) in a quadruple-zeta basis, in PySCF, 6 runs (3 to 4 atoms): 9 to 14 s each on 4 vCPUs (AMD EPYC)."]}